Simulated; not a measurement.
{"material": "monolayer MoS₂ on TiC(100)", "family": "contacts to monolayer semiconductors", "design": {"channel": "MoS2", "contact": "TiC", "face": null}, "system": "monolayer MoS₂ on TiC(100)", "channel": "MoS₂", "contact": "TiC", "contact_structure": "rock salt", "contact_face": "(100)", "method": "One unstrained sheet on a slab of the contact, relaxed in r²SCAN+rVV10 by our DFT code, with 0.1 eV of Gaussian smearing, from a structure that the learned potential PET-MAD had chosen and relaxed. The free sheet's HSE06 band edges, with spin–orbit shifts from r²SCAN in VASP, are placed by the electrostatic potential at the sheet's innermost atoms. The values are the cells' weighted mean.", "check_against_measurements": {"summary": "Against published spectra of 18 monolayers on clean conductors (such as those of Bruix et al.), hole barriers were 0.20 eV off (root mean square, and 0.64 at worst), and the change from one channel to another 0.13 eV off, while three monolayer transistors' electron barriers (Xing et al. and Liu et al.) were 0.16 to 0.63 eV under the calculated ones. The change from one contact to another is much less sure: in those spectra it was 0.23 eV off, no better than predicting no change (0.20), and in devices, mostly of thicker flakes that were calculated as one sheet, it was 0.34 eV off against 0.42, a gain that rests on one laboratory's series, with only 5 of 14 large calculated changes measured at half their size or more. One more measured contact gave no result, as its relaxation didn't settle. A later comparison, with one spectrum each of MoSSe, WSSe, PtTe₂, phosphorene, arsenene and PbI₂ (such as that of Sakano et al.), was worse: their hole barriers were 0.38 eV off (0.73 for phosphorene), and a change of channel 0.41 eV, against 0.73 for predicting none. Beyond those, only the dichalcogenides of Mo and W, PtSe₂, InSe and GaSe were compared. The other properties, the metallic compounds and most of the other contacts weren't.", "properties": {"electron barrier": {"bar": "missed, with an error of 0.23 eV in a change of contact in spectra, against 0.20 for predicting no change, though it met the bar in devices and, over all the spectra, for a change of channel", "least_change_taken_as_resolved": "0.45 eV"}, "hole barrier": {"bar": "missed, with an error of 0.23 eV in a change of contact in spectra, against 0.20 for predicting no change, though it met the bar in devices and, over all the spectra, for a change of channel", "least_change_taken_as_resolved": "0.45 eV"}}, "failed": {"a barrier's change between two contacts, against spectra": "an error in a change of 0.23 eV, against a bar of 0.40 and 0.20 for predicting no change, though it beat that against devices"}}, "limits": "This is an ideal, clean and static contact to an undoped sheet, unlike a metal that is evaporated straight onto one. The free sheet's edges are moved rigidly, which leaves out the contact's screening of the gap and the mixing of their states. Barriers read from transistors can be far lower. Only pure Fe, Co and Ni have spin, and no charge density wave is looked for, though a contact's free top layer can relax into one. The sheet can shift one thin slab's work function by up to about 0.3 eV.", "definitions": "The electron barrier is the sheet's conduction edge less the Fermi level, and the hole barrier the Fermi level less its valence edge. The spacing is between the two facing planes of atoms. The work of separation parts the two without letting either relax.", "free_sheet": {"structure": "2H", "lattice_A": [3.172, 3.172], "ionisation_energy_eV": 6.305, "electron_affinity_eV": 4.228}, "values": {"electron_barrier_eV": 0.502, "hole_barrier_eV": 1.575, "work_function_of_slab_underside_eV": 4.659, "vacuum_level_change_on_adding_sheet_eV": 0.08, "rigid_work_of_separation_J_per_m2": 0.45, "spacing_between_outer_planes_A": 3.115}, "cells": [{"contact_thickness": "5 planes", "contact_strains": [0.0383, -0.0191], "area_A2": 104.58, "weight": 0.5, "values": {"electron_barrier_eV": 0.534, "hole_barrier_eV": 1.544, "work_function_of_slab_underside_eV": 4.69, "vacuum_level_change_on_adding_sheet_eV": 0.081, "rigid_work_of_separation_J_per_m2": 0.45, "spacing_between_outer_planes_A": 3.12}, "largest_force_eV_per_A": 0.014, "structure_from_learned_potential": {"cell_A": [[-9.517, 0.0, 0.0], [3.172, -10.989, 0.0], [0.0, 0.0, 28.918]], "symbols": ["Mo", "S", "S", "Mo", "S", "S", "Mo", "S", "S", "Mo", "S", "S", "Mo", "S", "S", "Mo", "S", "S", "Mo", "S", "S", "Mo", "S", "S", "Mo", "S", "S", "Mo", "S", "S", "Mo", "S", "S", "Mo", "S", "S", "Ti", "Ti", "Ti", "Ti", "Ti", "Ti", "Ti", "Ti", "Ti", "Ti", "Ti", "C", "C", "C", "C", "C", "C", "C", "C", "C", "C", "C", "Ti", "Ti", "Ti", "Ti", "Ti", "Ti", "Ti", "Ti", "Ti", "Ti", "Ti", "C", "C", "C", "C", "C", "C", "C", "C", "C", "C", "C", "Ti", "Ti", "Ti", "Ti", "Ti", "Ti", "Ti", "Ti", "Ti", "Ti", "Ti", "C", "C", "C", "C", "C", "C", "C", "C", "C", "C", "C", "Ti", "Ti", "Ti", "Ti", "Ti", "Ti", "Ti", "Ti", "Ti", "Ti", "Ti", "C", "C", "C", "C", "C", "C", "C", "C", "C", "C", "C", "Ti", "Ti", "Ti", "Ti", "Ti", "Ti", "Ti", "Ti", "Ti", "Ti", "Ti", "C", "C", "C", "C", "C", "C", "C", "C", "C", "C", "C"], "positions_A": [[-11.36, -10.569, 20.293], [-11.372, -8.749, 21.873], [-11.382, -8.73, 18.752], [-12.949, -7.807, 20.319], [-12.922, -5.983, 21.9], [-12.932, -5.962, 18.792], [-14.51, -5.062, 20.36], [-14.502, -3.214, 21.891], [-14.489, -3.252, 18.792], [-8.175, -10.556, 20.302], [-8.194, -8.742, 21.888], [-8.201, -8.702, 18.786], [-9.787, -7.821, 20.332], [-9.772, -5.989, 21.902], [-9.761, -5.996, 18.793], [-11.339, -5.058, 20.333], [-11.319, -3.213, 21.872], [-11.31, -3.233, 18.756], [-12.908, -2.315, 20.315], [-12.934, -0.48, 21.861], [-12.933, -0.484, 18.757], [-5.002, -10.551, 20.279], [-5.007, -8.742, 21.874], [-5.03, -8.684, 18.755], [-6.603, -7.811, 20.346], [-6.59, -5.982, 21.918], [-6.589, -5.975, 18.828], [-8.178, -5.071, 20.353], [-8.168, -3.218, 21.879], [-8.14, -3.274, 18.764], [-9.735, -2.309, 20.292], [-9.75, -0.477, 21.845], [-9.756, -0.463, 18.721], [-6.576, -2.327, 20.31], [-6.598, -0.484, 21.85], [-6.59, -0.513, 18.726], [1.158, -6.997, 15.578], [0.295, -9.996, 15.579], [0.002, -0.012, 15.599], [-0.874, -3.002, 15.586], [-1.727, -5.997, 15.58], [-2.584, -8.989, 15.591], [-3.752, -1.998, 15.579], [-4.612, -4.999, 15.58], [-5.47, -8.006, 15.59], [-6.632, -0.991, 15.6], [-7.503, -3.988, 15.587], [-3.602, -7.004, 15.634], [-4.465, -9.992, 15.639], [-1.588, -10.978, 15.635], [-5.638, -2.985, 15.632], [-6.488, -5.992, 15.633], [2.175, -8.997, 15.635], [-8.514, -1.986, 15.639], [0.141, -4.977, 15.635], [-0.711, -7.982, 15.633], [-1.879, -1.003, 15.636], [-2.754, -3.999, 15.633], [-6.489, -5.994, 13.49], [2.163, -8.991, 13.49], [-4.47, -9.99, 13.49], [-8.508, -1.998, 13.49], [0.144, -4.995, 13.49], [-0.721, -7.992, 13.49], [-1.874, -0.999, 13.49], [-2.74, -3.996, 13.49], [-3.605, -6.993, 13.49], [-4.758, 0.0, 13.49], [-5.624, -2.997, 13.49], [-1.73, -5.994, 13.505], [-2.596, -8.991, 13.505], [0.288, -9.99, 13.505], [-3.749, -1.998, 13.505], [-4.614, -4.995, 13.505], [-5.479, -7.992, 13.505], [-6.633, -0.999, 13.505], [-7.498, -3.996, 13.505], [1.154, -6.993, 13.505], [0.0, 0.0, 13.505], [-0.865, -2.997, 13.505], [-4.614, -4.995, 11.333], [-5.479, -7.992, 11.333], [-2.596, -8.991, 11.333], [-6.633, -0.999, 11.333], [-7.498, -3.996, 11.333], [1.154, -6.993, 11.333], [0.0, 0.0, 11.333], [-0.865, -2.997, 11.333], [-1.73, -5.994, 11.333], [0.288, -9.99, 11.333], [-3.749, -1.998, 11.333], [0.144, -4.995, 11.33], [-0.721, -7.992, 11.33], [2.163, -8.991, 11.33], [-1.874, -0.999, 11.33], [-2.74, -3.996, 11.33], [-3.605, -6.993, 11.33], [-1.586, -10.989, 11.33], [-5.624, -2.997, 11.33], [-6.489, -5.994, 11.33], [-4.47, -9.99, 11.33], [-8.508, -1.998, 11.33], [-2.74, -3.996, 9.183], [-3.605, -6.993, 9.183], [-0.721, -7.992, 9.183], [-1.586, -10.989, 9.183], [-5.624, -2.997, 9.183], [-6.489, -5.994, 9.183], [-4.47, -9.99, 9.183], [-8.508, -1.998, 9.183], [0.144, -4.995, 9.183], [2.163, -8.991, 9.183], [-1.874, -0.999, 9.183], [-7.498, -3.996, 9.171], [1.154, -6.993, 9.171], [-5.479, -7.992, 9.171], [0.0, 0.0, 9.171], [-0.865, -2.997, 9.171], [-1.73, -5.994, 9.171], [0.288, -9.99, 9.171], [-3.749, -1.998, 9.171], [-4.614, -4.995, 9.171], [-2.596, -8.991, 9.171], [-6.633, -0.999, 9.171], [-0.865, -2.997, 7.096], [-1.73, -5.994, 7.096], [1.154, -6.993, 7.096], [0.288, -9.99, 7.096], [-3.749, -1.998, 7.096], [-4.614, -4.995, 7.096], [-2.596, -8.991, 7.096], [-6.633, -0.999, 7.096], [-7.498, -3.996, 7.096], [-5.479, -7.992, 7.096], [0.0, 0.0, 7.096], [-5.624, -2.997, 7.0], [-6.489, -5.994, 7.0], [-3.605, -6.993, 7.0], [-4.47, -9.99, 7.0], [-8.508, -1.998, 7.0], [0.144, -4.995, 7.0], [2.163, -8.991, 7.0], [-1.874, -0.999, 7.0], [-2.74, -3.996, 7.0], [-0.721, -7.992, 7.0], [-4.758, 0.0, 7.0]]}, "structure_after_dft": {"cell_A": [[-9.517, 0.0, 0.0], [3.172, -10.989, 0.0], [0.0, 0.0, 28.918]], "symbols": ["Mo", "S", "S", "Mo", "S", "S", "Mo", "S", "S", "Mo", "S", "S", "Mo", "S", "S", "Mo", "S", "S", "Mo", "S", "S", "Mo", "S", "S", "Mo", "S", "S", "Mo", "S", "S", "Mo", "S", "S", "Mo", "S", "S", "Ti", "Ti", "Ti", "Ti", "Ti", "Ti", "Ti", "Ti", "Ti", "Ti", "Ti", "C", "C", "C", "C", "C", "C", "C", "C", "C", "C", "C", "Ti", "Ti", "Ti", "Ti", "Ti", "Ti", "Ti", "Ti", "Ti", "Ti", "Ti", "C", "C", "C", "C", "C", "C", "C", "C", "C", "C", "C", "Ti", "Ti", "Ti", "Ti", "Ti", "Ti", "Ti", "Ti", "Ti", "Ti", "Ti", "C", "C", "C", "C", "C", "C", "C", "C", "C", "C", "C", "Ti", "Ti", "Ti", "Ti", "Ti", "Ti", "Ti", "Ti", "Ti", "Ti", "Ti", "C", "C", "C", "C", "C", "C", "C", "C", "C", "C", "C", "Ti", "Ti", "Ti", "Ti", "Ti", "Ti", "Ti", "Ti", "Ti", "Ti", "Ti", "C", "C", "C", "C", "C", "C", "C", "C", "C", "C", "C"], "positions_A": [[-11.352, -10.568, 20.269], [-11.37, -8.75, 21.846], [-11.378, -8.726, 18.724], [-12.946, -7.803, 20.3], [-12.922, -5.982, 21.879], [-12.937, -5.956, 18.769], [-14.515, -5.062, 20.344], [-14.501, -3.212, 21.87], [-14.495, -3.255, 18.767], [-8.171, -10.554, 20.277], [-8.192, -8.744, 21.863], [-8.197, -8.702, 18.755], [-9.783, -7.82, 20.313], [-9.773, -5.991, 21.88], [-9.765, -5.992, 18.768], [-11.34, -5.056, 20.316], [-11.315, -3.208, 21.847], [-11.312, -3.234, 18.732], [-12.91, -2.315, 20.294], [-12.929, -0.478, 21.834], [-12.927, -0.488, 18.724], [-4.996, -10.547, 20.253], [-5.005, -8.74, 21.846], [-5.026, -8.68, 18.724], [-6.603, -7.808, 20.325], [-6.593, -5.984, 21.899], [-6.594, -5.975, 18.798], [-8.178, -5.072, 20.335], [-8.167, -3.217, 21.854], [-8.141, -3.275, 18.734], [-9.733, -2.308, 20.269], [-9.743, -0.473, 21.815], [-9.747, -0.462, 18.691], [-6.574, -2.327, 20.291], [-6.592, -0.482, 21.82], [-6.583, -0.514, 18.694], [1.157, -6.994, 15.569], [0.291, -9.991, 15.57], [-0.004, -0.012, 15.598], [-0.878, -3.001, 15.581], [-1.727, -5.996, 15.57], [-2.584, -8.987, 15.588], [-3.755, -1.992, 15.569], [-4.613, -4.996, 15.571], [-5.47, -8.006, 15.589], [-6.636, -0.985, 15.599], [-7.507, -3.983, 15.584], [-3.598, -7.004, 15.658], [-4.465, -9.995, 15.666], [-1.584, -10.982, 15.66], [-5.633, -2.989, 15.659], [-6.486, -5.995, 15.658], [2.172, -8.998, 15.658], [-8.517, -1.992, 15.664], [0.142, -4.986, 15.656], [-0.708, -7.987, 15.655], [-1.882, -1.003, 15.658], [-2.751, -4.002, 15.654], [-6.489, -5.994, 13.481], [2.163, -8.991, 13.481], [-4.47, -9.99, 13.481], [-8.508, -1.998, 13.481], [0.144, -4.995, 13.481], [-0.721, -7.992, 13.481], [-1.874, -0.999, 13.481], [-2.74, -3.996, 13.481], [-3.605, -6.993, 13.481], [-4.758, 0.0, 13.481], [-5.624, -2.997, 13.481], [-1.73, -5.994, 13.508], [-2.596, -8.991, 13.508], [0.288, -9.99, 13.508], [-3.749, -1.998, 13.508], [-4.614, -4.995, 13.508], [-5.479, -7.992, 13.508], [-6.633, -0.999, 13.508], [-7.498, -3.996, 13.508], [1.154, -6.993, 13.508], [0.0, 0.0, 13.508], [-0.865, -2.997, 13.508], [-4.614, -4.995, 11.344], [-5.479, -7.992, 11.344], [-2.596, -8.991, 11.344], [-6.633, -0.999, 11.344], [-7.498, -3.996, 11.344], [1.154, -6.993, 11.344], [0.0, 0.0, 11.344], [-0.865, -2.997, 11.344], [-1.73, -5.994, 11.344], [0.288, -9.99, 11.344], [-3.749, -1.998, 11.344], [0.144, -4.995, 11.342], [-0.721, -7.992, 11.342], [2.163, -8.991, 11.342], [-1.874, -0.999, 11.342], [-2.74, -3.996, 11.342], [-3.605, -6.993, 11.342], [-1.586, -10.989, 11.342], [-5.624, -2.997, 11.342], [-6.489, -5.994, 11.342], [-4.47, -9.99, 11.342], [-8.508, -1.998, 11.342], [-2.74, -3.996, 9.207], [-3.605, -6.993, 9.207], [-0.721, -7.992, 9.207], [-1.586, -10.989, 9.207], [-5.624, -2.997, 9.207], [-6.489, -5.994, 9.207], [-4.47, -9.99, 9.207], [-8.508, -1.998, 9.207], [0.144, -4.995, 9.207], [2.163, -8.991, 9.207], [-1.874, -0.999, 9.207], [-7.498, -3.996, 9.179], [1.154, -6.993, 9.179], [-5.479, -7.992, 9.179], [0.0, 0.0, 9.179], [-0.865, -2.997, 9.179], [-1.73, -5.994, 9.179], [0.288, -9.99, 9.179], [-3.749, -1.998, 9.179], [-4.614, -4.995, 9.179], [-2.596, -8.991, 9.179], [-6.633, -0.999, 9.179], [-0.865, -2.997, 7.113], [-1.73, -5.994, 7.113], [1.154, -6.993, 7.113], [0.288, -9.99, 7.113], [-3.749, -1.998, 7.113], [-4.614, -4.995, 7.113], [-2.596, -8.991, 7.113], [-6.633, -0.999, 7.113], [-7.498, -3.996, 7.113], [-5.479, -7.992, 7.113], [0.0, 0.0, 7.113], [-5.624, -2.997, 7.015], [-6.489, -5.994, 7.015], [-3.605, -6.993, 7.015], [-4.47, -9.99, 7.015], [-8.508, -1.998, 7.015], [0.144, -4.995, 7.015], [2.163, -8.991, 7.015], [-1.874, -0.999, 7.015], [-2.74, -3.996, 7.015], [-0.721, -7.992, 7.015], [-4.758, 0.0, 7.015]]}}, {"contact_thickness": "6 planes", "contact_strains": [0.0383, -0.0191], "area_A2": 104.58, "weight": 0.5, "values": {"electron_barrier_eV": 0.471, "hole_barrier_eV": 1.607, "work_function_of_slab_underside_eV": 4.629, "vacuum_level_change_on_adding_sheet_eV": 0.079, "rigid_work_of_separation_J_per_m2": 0.45, "spacing_between_outer_planes_A": 3.11}, "largest_force_eV_per_A": 0.008, "structure_from_learned_potential": {"cell_A": [[-9.517, 0.0, 0.0], [3.172, -10.989, 0.0], [0.0, 0.0, 31.086]], "symbols": ["Mo", "S", "S", "Mo", "S", "S", "Mo", "S", "S", "Mo", "S", "S", "Mo", "S", "S", "Mo", "S", "S", "Mo", "S", "S", "Mo", "S", "S", "Mo", "S", "S", "Mo", "S", "S", "Mo", "S", "S", "Mo", "S", "S", "Ti", "Ti", "Ti", "Ti", "Ti", "Ti", "Ti", "Ti", "Ti", "Ti", "Ti", "C", "C", "C", "C", "C", "C", "C", "C", "C", "C", "C", "Ti", "Ti", "Ti", "Ti", "Ti", "Ti", "Ti", "Ti", "Ti", "Ti", "Ti", "C", "C", "C", "C", "C", "C", "C", "C", "C", "C", "C", "Ti", "Ti", "Ti", "Ti", "Ti", "Ti", "Ti", "Ti", "Ti", "Ti", "Ti", "C", "C", "C", "C", "C", "C", "C", "C", "C", "C", "C", "Ti", "Ti", "Ti", "Ti", "Ti", "Ti", "Ti", "Ti", "Ti", "Ti", "Ti", "C", "C", "C", "C", "C", "C", "C", "C", "C", "C", "C", "Ti", "Ti", "Ti", "Ti", "Ti", "Ti", "Ti", "Ti", "Ti", "Ti", "Ti", "C", "C", "C", "C", "C", "C", "C", "C", "C", "C", "C", "Ti", "Ti", "Ti", "Ti", "Ti", "Ti", "Ti", "Ti", "Ti", "Ti", "Ti", "C", "C", "C", "C", "C", "C", "C", "C", "C", "C", "C"], "positions_A": [[-11.37, -10.575, 22.461], [-11.382, -8.755, 24.04], [-11.391, -8.736, 20.92], [-12.959, -7.813, 22.488], [-12.933, -5.989, 24.069], [-12.942, -5.967, 20.962], [-14.521, -5.068, 22.53], [-14.514, -3.219, 24.059], [-14.501, -3.259, 20.96], [-8.185, -10.562, 22.47], [-8.204, -8.748, 24.056], [-8.211, -8.708, 20.954], [-9.797, -7.827, 22.501], [-9.783, -5.995, 24.071], [-9.772, -6.001, 20.962], [-11.35, -5.064, 22.502], [-11.33, -3.218, 24.041], [-11.322, -3.24, 20.926], [-12.92, -2.321, 22.484], [-12.945, -0.485, 24.029], [-12.944, -0.491, 20.926], [-5.012, -10.557, 22.446], [-5.017, -8.748, 24.042], [-5.04, -8.689, 20.923], [-6.614, -7.817, 22.514], [-6.601, -5.988, 24.086], [-6.6, -5.981, 20.997], [-8.19, -5.077, 22.522], [-8.179, -3.223, 24.048], [-8.152, -3.28, 20.933], [-9.746, -2.315, 22.46], [-9.76, -0.483, 24.012], [-9.766, -0.469, 20.889], [-6.587, -2.333, 22.479], [-6.608, -0.49, 24.017], [-6.6, -0.519, 20.894], [1.158, -6.997, 17.744], [0.295, -9.995, 17.745], [0.002, -0.012, 17.764], [-0.873, -3.002, 17.752], [-1.727, -5.997, 17.746], [-2.584, -8.99, 17.757], [-3.752, -1.998, 17.744], [-4.613, -4.999, 17.746], [-5.47, -8.006, 17.756], [-6.632, -0.991, 17.765], [-7.503, -3.988, 17.753], [-3.602, -7.004, 17.801], [-4.465, -9.992, 17.806], [-1.588, -10.979, 17.802], [-5.639, -2.985, 17.799], [-6.488, -5.992, 17.801], [2.175, -8.997, 17.803], [-8.514, -1.986, 17.806], [0.141, -4.977, 17.802], [-0.71, -7.983, 17.8], [-1.879, -1.003, 17.803], [-2.754, -3.999, 17.8], [-6.489, -5.994, 15.654], [2.163, -8.991, 15.654], [-4.47, -9.99, 15.654], [-8.508, -1.998, 15.654], [0.144, -4.995, 15.654], [-0.721, -7.992, 15.654], [-1.874, -0.999, 15.654], [-2.74, -3.996, 15.654], [-3.605, -6.993, 15.654], [-4.758, 0.0, 15.654], [-5.624, -2.997, 15.654], [-1.73, -5.994, 15.672], [-2.596, -8.991, 15.672], [0.288, -9.99, 15.672], [-3.749, -1.998, 15.672], [-4.614, -4.995, 15.672], [-5.479, -7.992, 15.672], [-6.633, -0.999, 15.672], [-7.498, -3.996, 15.672], [1.154, -6.993, 15.672], [0.0, 0.0, 15.672], [-0.865, -2.997, 15.672], [-4.614, -4.995, 13.499], [-5.479, -7.992, 13.499], [-2.596, -8.991, 13.499], [-6.633, -0.999, 13.499], [-7.498, -3.996, 13.499], [1.154, -6.993, 13.499], [0.0, 0.0, 13.499], [-0.865, -2.997, 13.499], [-1.73, -5.994, 13.499], [0.288, -9.99, 13.499], [-3.749, -1.998, 13.499], [0.144, -4.995, 13.501], [-0.721, -7.992, 13.501], [2.163, -8.991, 13.501], [-1.874, -0.999, 13.501], [-2.74, -3.996, 13.501], [-3.605, -6.993, 13.501], [-1.586, -10.989, 13.501], [-5.624, -2.997, 13.501], [-6.489, -5.994, 13.501], [-4.47, -9.99, 13.501], [-8.508, -1.998, 13.501], [-2.74, -3.996, 11.335], [-3.605, -6.993, 11.335], [-0.721, -7.992, 11.335], [-1.586, -10.989, 11.335], [-5.624, -2.997, 11.335], [-6.489, -5.994, 11.335], [-4.47, -9.99, 11.335], [-8.508, -1.998, 11.335], [0.144, -4.995, 11.335], [2.163, -8.991, 11.335], [-1.874, -0.999, 11.335], [-7.498, -3.996, 11.33], [1.154, -6.993, 11.33], [-5.479, -7.992, 11.33], [0.0, 0.0, 11.33], [-0.865, -2.997, 11.33], [-1.73, -5.994, 11.33], [0.288, -9.99, 11.33], [-3.749, -1.998, 11.33], [-4.614, -4.995, 11.33], [-2.596, -8.991, 11.33], [-6.633, -0.999, 11.33], [-0.865, -2.997, 9.185], [-1.73, -5.994, 9.185], [1.154, -6.993, 9.185], [0.288, -9.99, 9.185], [-3.749, -1.998, 9.185], [-4.614, -4.995, 9.185], [-2.596, -8.991, 9.185], [-6.633, -0.999, 9.185], [-7.498, -3.996, 9.185], [-5.479, -7.992, 9.185], [0.0, 0.0, 9.185], [-5.624, -2.997, 9.17], [-6.489, -5.994, 9.17], [-3.605, -6.993, 9.17], [-4.47, -9.99, 9.17], [-8.508, -1.998, 9.17], [0.144, -4.995, 9.17], [2.163, -8.991, 9.17], [-1.874, -0.999, 9.17], [-2.74, -3.996, 9.17], [-0.721, -7.992, 9.17], [-4.758, 0.0, 9.17], [-8.508, -1.998, 7.096], [0.144, -4.995, 7.096], [-6.489, -5.994, 7.096], [2.163, -8.991, 7.096], [-1.874, -0.999, 7.096], [-2.74, -3.996, 7.096], [-0.721, -7.992, 7.096], [-1.586, -10.989, 7.096], [-5.624, -2.997, 7.096], [-3.605, -6.993, 7.096], [-4.47, -9.99, 7.096], [-3.749, -1.998, 7.0], [-4.614, -4.995, 7.0], [-1.73, -5.994, 7.0], [-2.596, -8.991, 7.0], [-6.633, -0.999, 7.0], [-7.498, -3.996, 7.0], [-5.479, -7.992, 7.0], [3.172, -10.989, 7.0], [-0.865, -2.997, 7.0], [1.154, -6.993, 7.0], [0.288, -9.99, 7.0]]}, "structure_after_dft": {"cell_A": [[-9.517, 0.0, 0.0], [3.172, -10.989, 0.0], [0.0, 0.0, 31.086]], "symbols": ["Mo", "S", "S", "Mo", "S", "S", "Mo", "S", "S", "Mo", "S", "S", "Mo", "S", "S", "Mo", "S", "S", "Mo", "S", "S", "Mo", "S", "S", "Mo", "S", "S", "Mo", "S", "S", "Mo", "S", "S", "Mo", "S", "S", "Ti", "Ti", "Ti", "Ti", "Ti", "Ti", "Ti", "Ti", "Ti", "Ti", "Ti", "C", "C", "C", "C", "C", "C", "C", "C", "C", "C", "C", "Ti", "Ti", "Ti", "Ti", "Ti", "Ti", "Ti", "Ti", "Ti", "Ti", "Ti", "C", "C", "C", "C", "C", "C", "C", "C", "C", "C", "C", "Ti", "Ti", "Ti", "Ti", "Ti", "Ti", "Ti", "Ti", "Ti", "Ti", "Ti", "C", "C", "C", "C", "C", "C", "C", "C", "C", "C", "C", "Ti", "Ti", "Ti", "Ti", "Ti", "Ti", "Ti", "Ti", "Ti", "Ti", "Ti", "C", "C", "C", "C", "C", "C", "C", "C", "C", "C", "C", "Ti", "Ti", "Ti", "Ti", "Ti", "Ti", "Ti", "Ti", "Ti", "Ti", "Ti", "C", "C", "C", "C", "C", "C", "C", "C", "C", "C", "C", "Ti", "Ti", "Ti", "Ti", "Ti", "Ti", "Ti", "Ti", "Ti", "Ti", "Ti", "C", "C", "C", "C", "C", "C", "C", "C", "C", "C", "C"], "positions_A": [[-11.362, -10.574, 22.417], [-11.38, -8.756, 23.993], [-11.388, -8.732, 20.871], [-12.956, -7.808, 22.447], [-12.933, -5.987, 24.028], [-12.948, -5.961, 20.917], [-14.527, -5.068, 22.492], [-14.511, -3.218, 24.019], [-14.505, -3.261, 20.916], [-8.182, -10.56, 22.424], [-8.203, -8.75, 24.01], [-8.207, -8.709, 20.902], [-9.794, -7.825, 22.459], [-9.784, -5.997, 24.028], [-9.776, -5.998, 20.915], [-11.35, -5.062, 22.465], [-11.325, -3.214, 23.996], [-11.322, -3.239, 20.882], [-12.921, -2.32, 22.443], [-12.939, -0.484, 23.982], [-12.937, -0.495, 20.872], [-5.006, -10.553, 22.401], [-5.015, -8.746, 23.994], [-5.036, -8.684, 20.872], [-6.614, -7.813, 22.472], [-6.604, -5.99, 24.047], [-6.604, -5.98, 20.946], [-8.188, -5.078, 22.483], [-8.177, -3.222, 24.002], [-8.15, -3.28, 20.883], [-9.742, -2.312, 22.418], [-9.753, -0.478, 23.963], [-9.756, -0.467, 20.839], [-6.583, -2.332, 22.44], [-6.602, -0.487, 23.968], [-6.592, -0.519, 20.842], [1.157, -6.994, 17.725], [0.291, -9.991, 17.726], [-0.004, -0.013, 17.754], [-0.878, -3.002, 17.737], [-1.727, -5.996, 17.726], [-2.584, -8.987, 17.745], [-3.755, -1.992, 17.725], [-4.613, -4.996, 17.726], [-5.47, -8.007, 17.746], [-6.636, -0.984, 17.756], [-7.507, -3.983, 17.74], [-3.597, -7.004, 17.818], [-4.465, -9.996, 17.828], [-1.584, -10.982, 17.819], [-5.633, -2.99, 17.82], [-6.485, -5.995, 17.82], [2.172, -8.998, 17.819], [-8.517, -1.993, 17.826], [0.142, -4.986, 17.816], [-0.708, -7.987, 17.815], [-1.882, -1.004, 17.818], [-2.75, -4.002, 17.814], [-6.489, -5.994, 15.637], [2.163, -8.991, 15.637], [-4.47, -9.99, 15.637], [-8.508, -1.998, 15.637], [0.144, -4.995, 15.637], [-0.721, -7.992, 15.637], [-1.874, -0.999, 15.637], [-2.74, -3.996, 15.637], [-3.605, -6.993, 15.637], [-4.758, 0.0, 15.637], [-5.624, -2.997, 15.637], [-1.73, -5.994, 15.667], [-2.596, -8.991, 15.667], [0.288, -9.99, 15.667], [-3.749, -1.998, 15.667], [-4.614, -4.995, 15.667], [-5.479, -7.992, 15.667], [-6.633, -0.999, 15.667], [-7.498, -3.996, 15.667], [1.154, -6.993, 15.667], [0.0, 0.0, 15.667], [-0.865, -2.997, 15.667], [-4.614, -4.995, 13.5], [-5.479, -7.992, 13.5], [-2.596, -8.991, 13.5], [-6.633, -0.999, 13.5], [-7.498, -3.996, 13.5], [1.154, -6.993, 13.5], [0.0, 0.0, 13.5], [-0.865, -2.997, 13.5], [-1.73, -5.994, 13.5], [0.288, -9.99, 13.5], [-3.749, -1.998, 13.5], [0.144, -4.995, 13.511], [-0.721, -7.992, 13.511], [2.163, -8.991, 13.511], [-1.874, -0.999, 13.511], [-2.74, -3.996, 13.511], [-3.605, -6.993, 13.511], [-1.586, -10.989, 13.511], [-5.624, -2.997, 13.511], [-6.489, -5.994, 13.511], [-4.47, -9.99, 13.511], [-8.508, -1.998, 13.511], [-2.74, -3.996, 11.355], [-3.605, -6.993, 11.355], [-0.721, -7.992, 11.355], [-1.586, -10.989, 11.355], [-5.624, -2.997, 11.355], [-6.489, -5.994, 11.355], [-4.47, -9.99, 11.355], [-8.508, -1.998, 11.355], [0.144, -4.995, 11.355], [2.163, -8.991, 11.355], [-1.874, -0.999, 11.355], [-7.498, -3.996, 11.342], [1.154, -6.993, 11.342], [-5.479, -7.992, 11.342], [0.0, 0.0, 11.342], [-0.865, -2.997, 11.342], [-1.73, -5.994, 11.342], [0.288, -9.99, 11.342], [-3.749, -1.998, 11.342], [-4.614, -4.995, 11.342], [-2.596, -8.991, 11.342], [-6.633, -0.999, 11.342], [-0.865, -2.997, 9.218], [-1.73, -5.994, 9.218], [1.154, -6.993, 9.218], [0.288, -9.99, 9.218], [-3.749, -1.998, 9.218], [-4.614, -4.995, 9.218], [-2.596, -8.991, 9.218], [-6.633, -0.999, 9.218], [-7.498, -3.996, 9.218], [-5.479, -7.992, 9.218], [0.0, 0.0, 9.218], [-5.624, -2.997, 9.189], [-6.489, -5.994, 9.189], [-3.605, -6.993, 9.189], [-4.47, -9.99, 9.189], [-8.508, -1.998, 9.189], [0.144, -4.995, 9.189], [2.163, -8.991, 9.189], [-1.874, -0.999, 9.189], [-2.74, -3.996, 9.189], [-0.721, -7.992, 9.189], [-4.758, 0.0, 9.189], [-8.508, -1.998, 7.126], [0.144, -4.995, 7.126], [-6.489, -5.994, 7.126], [2.163, -8.991, 7.126], [-1.874, -0.999, 7.126], [-2.74, -3.996, 7.126], [-0.721, -7.992, 7.126], [-1.586, -10.989, 7.126], [-5.624, -2.997, 7.126], [-3.605, -6.993, 7.126], [-4.47, -9.99, 7.126], [-3.749, -1.998, 7.023], [-4.614, -4.995, 7.023], [-1.73, -5.994, 7.023], [-2.596, -8.991, 7.023], [-6.633, -0.999, 7.023], [-7.498, -3.996, 7.023], [-5.479, -7.992, 7.023], [3.172, -10.989, 7.023], [-0.865, -2.997, 7.023], [1.154, -6.993, 7.023], [0.288, -9.99, 7.023]]}}], "run_times": ["starting structure from the learned potential PET-MAD, 2 runs (146 to 168 atoms): 66 to 100 s each on 16 vCPUs (Intel Xeon).", "r²SCAN+rVV10 relaxation in our DFT code, 2 runs (146 to 168 atoms): 333 to 430 s each on 60 vCPUs (AMD EPYC).", "r²SCAN+rVV10 single point in our DFT code, 2 runs (146 to 168 atoms): 169 to 262 s each on 60 vCPUs (AMD EPYC).", "r²SCAN+rVV10 single points on the whole and its two parts in our DFT code, 2 runs (146 to 168 atoms): 117 to 153 s each on 60 vCPUs (AMD EPYC)."]}